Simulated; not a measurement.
{"property": "binding energies and charge levels of a defect pair", "host": "germanium", "formula": "Ge", "space_group": "Fd-3m", "defect": "N on a site of Ge next to Si on a site of Ge", "symbol": "N_Ge–Si_Ge", "method": "The defects' values and the gaps are calculated by DFT, and not measured. The main ones are the hybrid HSE06's, with r²SCAN's beside them where those were obtained. The program is the DFT code, a plane-wave PAW code, at 420 eV, with one mean-value k-point in each supercell. In every functional the cell is held at r²SCAN's lattice, and the host's sites and the distances between them are r²SCAN's. At each charge r²SCAN relaxed many starts in the small cell (sites, bonds made or broken, spins and random moves), and the best of those in the main cell. HSE06 then relaxed the best few at the charges that might be stable, with further starts where a carrier might settle on one atom. In the main cell the lowest states' energies add r²SCAN's change from that k-point to a 2×2×2 mesh. Charged cells have Kumagai and Oba's correction (Phys. Rev. B 89, 195205), by our own code, with the static permittivity. Band edges are the perfect crystal's in the same functional, a hybrid's from a coarse mesh plus r²SCAN's change to a fine one, and they aren't shifted to the measured gap. As a check of the size, r²SCAN's lowest structures were relaxed again in the large cell. There is no spin–orbit coupling, dispersion term or vibrational energy. Each run's spin is collinear and fixed. Open shells with no net spin were tried only on dangling bonds in a covalent crystal, or where some moments had turned over by themselves. Holes on separate anions were mostly tried only with parallel spins, so their net spin is undecided.", "known_error": "Against 60 measured levels of pairs, most of them in Si and none a deep one in an oxide, this method's HSE06 missed by 0.09 eV on average and by at most 0.42, so close levels or spins may be in the wrong order, and 14 of the 60 came out metastable or at or beyond a band's edge. Against 18 measured binding energies HSE06 missed by 0.21 eV on average and by at most 0.74, nearly always binding too strongly. Other functionals' values weren't checked against measurements. Levels in wide-gap oxides and nitrides are probably less sure, since they move with the share of exact exchange. The large cell moved about 95% of r²SCAN's levels and bindings by 0.09 eV or less, though it tends to move a layered host's further. Searching 61 defects again, with three times the random moves, found a lower state in HSE06 for 5 of them, by 0.2 to 0.5 eV, and at 7 of 183 stable charges.", "definitions": "The two parts are nearest neighbours of their kinds of site, and an interstitial lies beside its partner or on an atom beside it. A binding energy is the separate parts' energy less the pair's, so it's positive where they attract. At a fixed charge the parts share it in the cheapest way that their counted states allow, which may leave a hole (h⁺) or an electron (e⁻) to the crystal. At a given Fermi level each has its own stable charge, and electrons come and go at that level. A neutral defect is the lowest of its neutral state and its charged ones with their carriers given to the crystal, at the band's edge or self-trapped. Each charge has the lowest sites, shape and spin that were found for it, so a level may join states on unlike sites. Levels are thermodynamic. Stable charges, structures and unlabelled values are HSE06's. A level at or just beyond an edge is of a localised state, and may lie inside the real gap, above all where HSE06's is too narrow. Another functional's values are for the same charges, from its own valence band, and may lie outside its own gap. They're left out where no such state was obtained in it, or its lowest isn't counted. A state isn't counted if a carrier has over 30% of its weight spread on the far half of the atoms, so shallow, hydrogen-like levels are missing, and such a donor or acceptor shows as charged across the gap. Nor is one in which the host breaks down at an extreme charge, by joining its anions with more holes than the parts bring or by further atoms leaving their sites, though most that have a milder charge's shape do count, as do most pairs with v_O at +2. Such states weren't searched in full. A state's energy is its cell's less the perfect cell's, with its electrons exchanged at the valence band's top and no reservoir for its atoms. Its nearest atoms are in Å from its middle. An atom's moment is the spin in its share of the cell, which can be a neighbour's dangling bond's. A small v is a vacancy.", "notes_with_values_in_HSE06_unless_they_name_another_method": [], "band_gap_eV": {"HSE06": 0.75, "r2SCAN": 0.35}, "binding_energies": {"at_fixed_charge": [{"reaction": "N_Ge(+1) + Si_Ge(0) → N_Ge–Si_Ge(+1)", "binding_eV": {"HSE06": 0.11, "r2SCAN": 0.13, "r2SCAN_in_the_large_cell": 0.13}}, {"reaction": "N_Ge(0) + Si_Ge(0) → N_Ge–Si_Ge(0)", "binding_eV": {"HSE06": 0.33, "r2SCAN": 0.31, "r2SCAN_in_the_large_cell": 0.36}}, {"reaction": "N_Ge(-1) + Si_Ge(0) → N_Ge–Si_Ge(-1)", "binding_eV": {"HSE06": 0.4, "r2SCAN": 0.42, "r2SCAN_in_the_large_cell": 0.43}}], "by_fermi_level_in_HSE06": [{"fermi_level": "the valence band's top", "reaction": "N_Ge(+1) + Si_Ge(0) → N_Ge–Si_Ge(+1)", "binding_eV": {"HSE06": 0.11}}, {"fermi_level": "mid-gap", "reaction": "N_Ge(0) + Si_Ge(0) + e⁻ → N_Ge–Si_Ge(-1)", "binding_eV": {"HSE06": 0.4}}, {"fermi_level": "the conduction band's bottom", "reaction": "N_Ge(-1) + Si_Ge(0) → N_Ge–Si_Ge(-1)", "binding_eV": {"HSE06": 0.4}}], "between_neutral_defects_in_HSE06": {"binding_eV": {"HSE06": 0.33}, "with_their_carriers_in_the_crystal": []}, "further_apart_in_r2SCAN": {"charge": 1, "about": "Some pairings beyond nearest neighbours, on the nearest pair's kinds of site, each relaxed once at its spin, with no search. A negative energy means that it's bound more strongly.", "pairings": [{"sites_apart_Å": 4.01, "energy_above_the_nearest_pair_eV": {"r2SCAN": 0.16}}, {"sites_apart_Å": 4.71, "energy_above_the_nearest_pair_eV": {"r2SCAN": 0.11}}, {"sites_apart_Å": 5.68, "energy_above_the_nearest_pair_eV": {"r2SCAN": 0.12}}]}}, "stable_charges_in_HSE06": [1, 0, -1], "charge_transition_levels": [{"transition": "(+1/0)", "above_valence_band_eV": {"HSE06": 0.09, "r2SCAN": -0.12, "r2SCAN_in_the_large_cell": -0.09}, "below_conduction_band_in_HSE06_eV": 0.66}, {"transition": "(0/-1)", "above_valence_band_eV": {"HSE06": 0.31, "r2SCAN": 0.14, "r2SCAN_in_the_large_cell": 0.14}, "below_conduction_band_in_HSE06_eV": 0.44}], "parts_alone": {"N_Ge": {"stable_charges_in_HSE06": [1, 0, -1], "charge_transition_levels": [{"transition": "(+1/0)", "above_valence_band_eV": {"HSE06": 0.31, "r2SCAN": 0.06, "r2SCAN_in_the_large_cell": 0.13}, "below_conduction_band_in_HSE06_eV": 0.44}, {"transition": "(0/-1)", "above_valence_band_eV": {"HSE06": 0.38, "r2SCAN": 0.24, "r2SCAN_in_the_large_cell": 0.22}, "below_conduction_band_in_HSE06_eV": 0.37}]}, "Si_Ge": {"stable_charges_in_HSE06": [0], "charge_transition_levels": []}}, "states": [{"method": "HSE06, with r²SCAN's change to the finer mesh in its energy", "charge": 1, "stable_for_fermi_levels_eV": [0.0, 0.09], "net_spin_μB": 0, "structure": "One N lies on a 4-fold site of Ge, with 1 Si at 1.92 Å and 3 Ge at 2.17 to 2.18 Å. One Si lies 0.43 Å from a 4-fold site of Ge, with 1 N at 1.92 Å and 3 Ge at 2.48 Å. Those two atoms are 1.92 Å apart.", "energy_eV": {"HSE06": 7574.049}, "of_which_Kumagai_Oba_correction_eV": 0.013, "nearest_atoms": ["N -0.55 -0.55 0.55", "Si 0.55 0.55 -0.55", "Ge 0.64 -1.84 1.84", "Ge -1.84 -1.84 -0.64", "Ge -1.84 0.64 1.84", "Ge 2.10 2.10 0.62", "Ge -0.62 2.10 -2.10", "Ge 2.10 -0.62 -2.10"], "next_state_found": {"method": "HSE06, with r²SCAN's change to the finer mesh in its energy", "higher_by_eV": {"HSE06": 0.13}, "net_spin_μB": 0, "structure": "One Si lies 0.46 Å from a 4-fold site of Ge, with 1 N at 1.81 Å and 3 Ge at 2.44 to 2.50 Å. One N lies 0.43 Å from a 4-fold site of Ge, with 1 Si at 1.81 Å and 2 Ge at 2.01 Å. Those two atoms are 1.81 Å apart."}}, {"method": "HSE06, with r²SCAN's change to the finer mesh in its energy", "charge": 0, "stable_for_fermi_levels_eV": [0.09, 0.31], "net_spin_μB": 1, "structure": "One Si lies 0.46 Å from a 4-fold site of Ge, with 1 N at 1.79 Å and 3 Ge at 2.42 to 2.50 Å. One N lies 0.59 Å from a 4-fold site of Ge, with 1 Si at 1.79 Å and 2 Ge at 1.98 to 1.99 Å. Those two atoms are 1.79 Å apart. Its largest moments, in μB, are 0.49 on Ge.", "energy_eV": {"HSE06": 7574.137}, "of_which_Kumagai_Oba_correction_eV": 0, "nearest_atoms": ["Si 0.44 -0.64 0.44", "N -0.44 0.64 -0.44", "Ge -1.89 1.64 0.48", "Ge 0.48 1.64 -1.90", "Ge 1.99 0.39 1.99", "Ge 1.87 -2.28 -0.80", "Ge -0.79 -2.28 1.87", "Ge -2.27 -1.07 -2.27"], "next_state_found": {"method": "HSE06, with r²SCAN's change to the finer mesh in its energy", "higher_by_eV": {"HSE06": 0.19}, "net_spin_μB": 1, "structure": "One N lies on a 4-fold site of Ge, with 1 Si at 1.90 Å and 3 Ge at 2.17 to 2.19 Å. One Si lies 0.43 Å from a 4-fold site of Ge, with 1 N at 1.90 Å and 3 Ge at 2.47 Å. Those two atoms are 1.90 Å apart. Its largest moments, in μB, are 0.10 on Ge and 0.10 on Ge."}}, {"method": "HSE06, with r²SCAN's change to the finer mesh in its energy", "charge": -1, "stable_for_fermi_levels_eV": [0.31, 0.75], "net_spin_μB": 0, "structure": "One N lies 0.85 Å from a 4-fold site of Ge, with 1 Si at 1.77 Å and 2 Ge at 1.96 to 1.97 Å. One Si lies 0.46 Å from a 4-fold site of Ge, with 1 N at 1.77 Å and 3 Ge at 2.40 to 2.51 Å. Those two atoms are 1.77 Å apart.", "energy_eV": {"HSE06": 7574.442}, "of_which_Kumagai_Oba_correction_eV": 0.119, "nearest_atoms": ["N -0.38 -0.70 -0.38", "Si 0.38 0.70 0.38", "Ge 0.41 -1.57 -1.96", "Ge -1.97 -1.56 0.41", "Ge 1.92 -0.30 1.92", "Ge -0.89 2.36 1.76", "Ge 1.76 2.37 -0.89", "Ge -2.20 0.96 -2.19", "Ge 1.94 -3.13 -0.85", "Ge -0.86 -3.13 1.95"]}, {"method": "HSE06, with r²SCAN's change to the finer mesh in its energy", "charge": -3, "stable_for_fermi_levels_eV": null, "net_spin_μB": 0, "structure": "One N lies between the sites, with 1 Si at 1.66 Å and 1 Ge at 1.80 Å. One Si lies 0.42 Å from a 4-fold site of Ge, with 1 N at 1.66 Å and 3 Ge at 2.39 to 2.56 Å. A 4-fold site of Ge is empty, 1.14 Å from the N and 2.26 Å from the Si. Those two atoms are 1.66 Å apart.", "energy_eV": {"HSE06": 7576.558}, "of_which_Kumagai_Oba_correction_eV": 0.746}], "search": {"charges_tried": [-3, -2, -1, 0, 1, 2, 3], "r2SCAN_relaxations_in_the_small_cell": 422, "r2SCAN_relaxations_in_the_main_cell": 37, "HSE06_relaxations": 8}, "host_crystal": {"lattice": "relaxed in r²SCAN", "primitive_cell_Å": ["0.0000 2.8377 -2.8377", "-2.8373 -2.8377 0.0000", "0.0000 2.8377 2.8377"], "atoms_Å": ["Ge -2.1280 0.7094 -2.1283", "Ge -0.7093 2.1283 2.1283"], "static_permittivity_in_r2SCAN_xx_yy_zz": [17.6, 17.6, 17.6], "supercells": {"small": {"atoms": 64, "nearest_image_Å": 11.3}, "main": {"atoms": 216, "nearest_image_Å": 17.0, "matrix": [[3, 6, 3], [3, 0, 3], [3, 0, -3]], "k_point": [0.23, -0.23, -0.25]}, "large": {"atoms": 440, "nearest_image_Å": 23.7}}}, "run_times": ["search of many r²SCAN relaxations, four at a time, in the small cell, 10 runs (64 atoms): 1,152 to 2,045 s each on 16 vCPUs (AMD EPYC).", "r²SCAN relaxation, in the main cell: 79 s on 32 vCPUs (AMD EPYC).", "r²SCAN relaxation, in the main cell, 40 runs: 6 to 22 s each on one H100.", "HSE06 band edges, in the primitive cell (2 atoms): 10 s on 32 vCPUs (AMD EPYC).", "r²SCAN band edges, in the primitive cell, 2 runs (2 atoms): 6 to 20 s each on 32 vCPUs (AMD EPYC).", "HSE06 relaxation, in the main cell, 9 runs: 16 to 60 s each on one H100.", "r²SCAN single point, in the main cell on 2×2×2 k-points: 239 s on 32 vCPUs (AMD EPYC).", "r²SCAN single point, in the main cell on 2×2×2 k-points, 15 runs: 10 to 20 s each on one H100.", "r²SCAN single point, in the main cell, 6 runs: 5 to 8 s each on one H100.", "r²SCAN relaxation, in the large cell, 4 runs: 14 to 32 s each on one H100."]}